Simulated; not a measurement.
{"formula": "CaMg14Co", "space_group": "P-6m2", "property": "relaxed structure and formation energy", "method": {"name": "r²SCAN", "program": "dft", "known_error": "On magnetic metals in our tests, it missed measured formation enthalpies by 0.08 eV per atom and volumes by 2% on average. Its competing phases and elements may have used any of our builds. Put on one zero, their energies agreed within 0.13 meV per atom in nine of ten, but about one magnetic run in fifty ended in another state."}, "notes": ["A learned potential took the relaxation's first steps, and DFT finished it. No distortion of lower symmetry was looked for, except any that an order of spins or orbitals brings, so the crystal may be unstable against one.", "The hull is built from a list of measured and predicted phases of these elements, in the same method. Most of those were relaxed by a learned potential and then loosely by DFT, which in a few left the potential's cell as it was.", "In our tests the cohesive energies of 22 transition metals missed by 0.4 eV per atom on average, and a compound carries its elements' errors in proportion.", "The states at the Fermi level are averaged over about 0.1 eV.", "A label such as Mg1 counts that element's sites, in the structure's order.", "The relaxed crystal is itself among the listed phases, one from the Materials Project.", "r²SCAN puts the magnetic metals Cr, Fe and Co too low in energy beside many of their compounds, so one that has been made can seem unstable, most of all where that element is among its competing phases. In our tests, the formation energies of CoSb, Co₂P, Zr₂Co, HfCo₂, FeGe, FeSi and Cr₃Si lay about 0.1 to 0.2 eV per atom above measured ones, but those of Pt's alloys with Cr or Fe (CrPt₃, FePt, FePt₃ and Fe₃Pt) lay about as far below.", "r²SCAN can give a metal moments that are too large, or that the real one lacks, and can choose the wrong order."], "caution": "Some of these results are doubtful; see the notes after them.", "values": {"formation_energy_eV_per_atom": 0.083, "energy_above_hull_meV_per_atom": 108, "cohesive_energy_eV_per_atom": 1.84, "band_gap_eV": 0.0, "states_at_fermi_level_per_eV_per_atom": 0.42, "unenhanced_sommerfeld_coefficient_mJ_per_K2_per_mol_of_atoms": 0.99, "density_g_per_cm3": 2.01, "volume_Å3_per_atom": 22.69, "magnetic_order": "ferromagnetic", "kind_of_order_is_decided_in_this_method": false, "net_moment_μB_per_formula_unit": 1.63, "dimensions_of_bonding": 3, "is_polar": false, "nearest_neighbours_Å": {"Mg–Co": 2.97, "Mg–Mg": 3.02, "Ca–Mg": 3.21}, "neighbours": {"Ca": "12 Mg (6 at 3.21 and 6 at 3.29 Å) [anticuboctahedron]", "Mg1": "12 Mg (3 at 3.11, 3 at 3.21 and 6 at 3.22 Å) [anticuboctahedron]", "Mg2": "10 Mg (2 at 3.10, 2 at 3.11 and 6 at 3.31 Å) and 2 Ca at 3.21 Å [anticuboctahedron]", "Mg3": "10 Mg at 3.02 to 3.28 Å and 2 Co at 3.20 Å [anticuboctahedron]", "Mg4": "1 Co at 2.97 Å, 10 Mg at 3.02 to 3.31 Å and 1 Ca at 3.29 Å [anticuboctahedron]", "Co": "12 Mg (6 at 2.97 and 6 at 3.20 Å) [anticuboctahedron]"}, "lowest_mixture_of_other_formulas": [{"formula": "Mg", "share_of_atoms": 0.75}, {"formula": "CaMg2", "space_group": "P6_3/mmc", "share_of_atoms": 0.188, "formation_energy_eV_per_atom": -0.131, "structure_is_from": "the Materials Project"}, {"formula": "Co", "share_of_atoms": 0.062}], "energy_above_that_mixture_meV_per_atom": 108}, "structure": {"cell": {"a": 6.409, "c": 10.205}, "sites": [["Ca", "1a", 0, 0, 0], ["Mg", "2h", "1/3", "2/3", 0.2399], ["Mg", "3j", 0.5056, 0.4944, 0], ["Mg", "3k", 0.4959, 0.5041, 0.5], ["Mg", "6n", 0.8371, 0.1629, 0.2694], ["Co", "1b", 0, 0, 0.5]], "relaxed_in": "r²SCAN", "before_relaxation": {"source": "a calculated one from the Alexandria database", "space_group": "P-6m2", "cell": {"a": 6.386, "c": 10.28}, "sites": [["Ca", "1a", 0, 0, 0], ["Mg", "2h", "1/3", "2/3", 0.2394], ["Mg", "3j", 0.5056, 0.4944, 0], ["Mg", "3k", 0.4949, 0.5051, 0.5], ["Mg", "6n", 0.8385, 0.1615, 0.273], ["Co", "1b", 0, 0, 0.5]]}}, "notes_on_the_results": {"notes": ["The formation energy is relative to fcc Ca, hcp Mg and ferromagnetic fcc Co (lower in r²SCAN than its usual form).", "Another structure of this formula, one from the Materials Project in space group Amm2, lies 5 meV per atom below the crystal. That structure has a formation energy of 0.078 eV per atom and 22.6 Å³ per atom, and is listed with 16 atoms in its primitive cell. On its own mesh of k-points, that structure's gap is zero in r²SCAN.", "The magnetic order is undecided, since an order that lay near or below parallel spins in rougher runs has no final run on this structure.", "A distortion to a lower symmetry strains the crystal by up to 0.5% and shifts atoms by up to 0.03 Å, which is averaged out in the structure that is given."]}, "run_times": {"relaxation_and_ground_state": ["The learned potential PET-OMat, first guess at the structure, which DFT may not use (16 atoms): 8 s on 4 vCPUs (AMD EPYC).", "r²SCAN single point, 2 runs (16 atoms, spin-polarised): 57 s (48 k-points) and 2.1 min (144 k-points, light settings) on 4 vCPUs (Intel Xeon).", "r²SCAN single point, 2 runs (spin-polarised): 45 s (32 atoms, 72 k-points, light settings) and 1.9 min (16 atoms, 847 k-points) on 16 vCPUs (Intel Xeon).", "r²SCAN relaxation, 2 runs (16 atoms, spin-polarised, 4 steps): 2.1 min (144 k-points) and 4.5 min (847 k-points) on 16 vCPUs (Intel Xeon).", "r²SCAN single point (16 atoms, 144 k-points, light settings): 28 s on 4 vCPUs (Intel Xeon).", "r²SCAN single point, 6 runs (spin-polarised): from 43 s (32 atoms, 72 k-points, light settings) to 3.2 min (32 atoms, 288 k-points) on 16 vCPUs (Intel Xeon), summing to 9.6 min.", "r²SCAN relaxation, 2 runs (32 atoms, 72 k-points, spin-polarised): 99 s (3 steps) and 2.5 min (6 steps) on 16 vCPUs (Intel Xeon).", "r²SCAN single point with band energies (16 atoms, 576 k-points, bands at 126 k-points, spin-polarised): 98 s on 16 vCPUs (Intel Xeon).", "Together these used 6.8 vCPU-hours."]}}